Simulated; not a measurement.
{"formula": "RbCaVF6", "space_group": "Imma", "property": "magnetic ground state among collinear orders", "method": {"name": "r²SCAN+U (U = 1 eV on V)", "program": "dft", "known_error": "On oxides and halides with a U in our tests, it told rightly whether a magnet has a net moment or is an antiferromagnet in 158 of 184, missed measured ordered moments by 0.3 μB on average, and gave an order to 10 of 11 that really have none. Its competing phases and elements may have used any of our builds. Put on one zero, their energies agreed within 0.13 meV per atom in nine of ten, but about one magnetic run in fifty ended in another state."}, "notes": ["The moments are spins alone, and a site's is that within a sphere whose radius is about 0.4 of its atom's shortest bond.", "In our tests on five chlorides and bromides, the gap in r²SCAN with a U was up to 1.5 eV too narrow. We have tested no fluoride, whose gap may be several eV too narrow."], "caution": "Some of these results are doubtful; see the notes after them.", "structure": {"cell": {"a": 7.408, "b": 7.526, "c": 10.106}, "sites": [["Rb", "4e", 0, 0.25, 0.5997], ["Ca", "4a", 0, 0, 0], ["V", "4c", 0.25, 0.25, 0.25], ["F", "4e", 0, 0.25, 0.1785], ["F", "4e", 0, 0.25, 0.8873], ["F", "16j", 0.2216, 0.0705, 0.3815]], "relaxed_in": "r²SCAN+U (U = 1 eV on V)", "starting_structure": "a calculated one from the Alexandria database"}, "values": {"magnetic_order": "ferromagnetic", "kind_of_order_is_decided_in_this_method": false, "net_moment_μB_per_formula_unit": 2.0, "magnetisation_T": 0.17, "site_moments_μB": {"V": 1.52}, "list_of_orders": [{"order": "spins opposed in none of the V–V pairs at 3.70 Å and all at 6.30 Å", "energy_meV_per_magnetic_atom": -0.1}, {"order": "spins opposed in none of the V–V pairs at 3.70 Å and half at 6.30 Å", "energy_meV_per_magnetic_atom": -0.1}, {"order": "spins opposed in half of the V–V pairs at 3.70 Å and half at 6.30 Å", "energy_meV_per_magnetic_atom": 0.0}, {"order": "parallel spins", "energy_meV_per_magnetic_atom": 0}, {"order": "spins opposed in all of the V–V pairs at 3.70 Å and all at 6.30 Å", "energy_meV_per_magnetic_atom": 0.1}]}, "ground_state": {"method": "r²SCAN+U", "program": "dft", "energy_above_hull_meV_per_atom": 31}, "notes_on_the_results": {"notes": ["By their coarse meshes of k-points, the list's energies can be several meV off.", "The lowest orders that were compared lie within 1 meV per magnetic atom of each other, so in this method the crystal would order only below about 10 K, if at all, unless other pairs of spins couple more strongly.", "The magnetic order is undecided, since the lowest states are too close to rank with confidence. One of them has opposed spins and no net moment, and the values are for another.", "No state is clearly lower than this one, of those found from nine collinear starts. The list's distances and energies, per V, are from rougher runs with fewer k-points, on the structure relaxed from parallel spins. With the full k-points, and relaxed only where that promised a gain, the best other state lies 0.1 meV per V lower. That is so slight that parallel spins are shown by convention. The gap depends on the order: in r²SCAN+U and on the same k-points, another state, with opposed spins and no net moment, has a gap that is 0.06 eV wider. In the rougher runs, an opposed order at +0.1 meV per V has a gap in r²SCAN+U that is 0.24 eV wider than parallel spins'. The list leaves out further states, from +0.1 up.", "The electrons with a U may settle in several states, and this is the lowest that a search found in this cell."]}}